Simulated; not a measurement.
{"formula": "Co8FeS8", "space_group": "Fm-3m", "property": "plasma frequency and Fermi velocity", "method": {"name": "r²SCAN", "program": "The DFT code and BoltzTraP2 26.3.1", "known_error": "In our tests on 28 metals, its plasma frequencies missed the measured ones by 13% in the median and were mostly too high, most of all in the magnets Fe and FeSn, at 1.7 and 2.6 times the measured."}, "notes": ["BoltzTraP2 interpolated the bands from 45 irreducible k-points. The sums over the Fermi surface are at 300 K, without spin–orbit coupling. The plasma frequency is Drude's, unscreened. All electrons are taken to have one mean free path λ, which isn't calculated. Correlations that make electrons heavier are left out.", "These are the figures of the magnetic order that is given, and can change much with that order."], "caution": "The crystal's structure or ground state is in some doubt; see the notes after the results.", "structure": {"cell": {"a": 9.692}, "sites": [["Co", "32f", 0.3743, 0.3743, 0.3743], ["Fe", "4a", 0, 0, 0], ["S", "8c", 0.25, 0.25, 0.25], ["S", "24e", 0.2356, 0, 0]], "relaxed_in": "r²SCAN", "starting_structure": "a calculated one from the Materials Project"}, "values": {"plasma_frequency_eV": 2.24, "rms_fermi_velocity_1e5_m_per_s": 2.77, "resistivity_times_mean_free_path_1e-16_ohm_m2": 28.0, "spin_polarisation_of_current_percent": -14}, "ground_state": {"method": "r²SCAN", "program": "dft", "energy_above_hull_meV_per_atom": 76, "magnetic_order": "ferrimagnetic", "kind_of_order_is_decided_in_this_method": false}, "notes_on_the_results": {"notes": ["The mean plasma frequency is 1.47 eV for the majority spin and 1.69 eV for the minority spin, which add in squares. In these sums the two spins have 0.12 and 0.21 states per eV and atom, with root-mean-square velocities of 3.06 and 2.60 × 10⁵ m/s. With one relaxation time, the current's spin polarisation is 14%, in favour of the minority spin.", "The remaining notes are on the crystal's structure and ground state.", "The magnetic order is undecided, since the lowest states are too close to rank with confidence. DFT often gives a metal weak moments that the real one lacks, so this one's may not be real."]}, "run_times": {"this_property": ["r²SCAN single point with band energies, 3 runs (17 atoms, 432 k-points, spin-polarised): from 12 s (bands at 20 k-points) to 51 s (bands at 320 k-points) on 16 vCPUs (AMD EPYC), summing to 80 s.", "BoltzTraP2, band interpolation and Boltzmann transport, 2 runs (17 atoms, 12 bands): 5 s (20 irreducible k-points) and 5 s (45 irreducible k-points) on 4 vCPUs (Intel Xeon).", "Together these used 22 vCPU-minutes."]}}